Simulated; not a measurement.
{"formula": "BaMg2Zn2Sn2", "space_group": "R-3m", "property": "plasma frequency and Fermi velocity", "method": {"name": "r²SCAN", "program": "The DFT code and BoltzTraP2 26.3.1", "known_error": "In our tests on 28 metals, its plasma frequencies missed the measured ones by 13% in the median and were mostly too high, most of all in the magnets Fe and FeSn, at 1.7 and 2.6 times the measured."}, "notes": ["BoltzTraP2 interpolated the bands from 144 irreducible k-points. The sums over the Fermi surface are at 300 K, without spin–orbit coupling. The plasma frequency is Drude's, unscreened. All electrons are taken to have one mean free path λ, which isn't calculated. Correlations that make electrons heavier are left out."], "values": {"plasma_frequency_eV": 3.35, "rms_fermi_velocity_1e5_m_per_s": 7.21, "resistivity_times_mean_free_path_1e-16_ohm_m2": 33.9, "lowest_plasma_frequency_eV": 2.63, "highest_plasma_frequency_eV": 3.66, "resistivity_times_mean_free_path_along_best_axis_1e-16_ohm_m2": 29.7, "resistivity_times_mean_free_path_along_worst_axis_1e-16_ohm_m2": 47.3}, "structure": {"cell": {"a": 4.701, "c": 27.41}, "sites": [["Ba", "3a", 0, 0, 0], ["Mg", "6c", 0, 0, 0.1399], ["Zn", "6c", 0, 0, 0.4523], ["Sn", "6c", 0, 0, 0.2491]], "relaxed_in": "r²SCAN", "starting_structure": "a calculated one from the Alexandria database"}, "ground_state": {"method": "r²SCAN", "program": "dft", "energy_above_hull_meV_per_atom": 91, "magnetic_order": "none"}, "notes_on_the_results": {"notes": ["The plasma frequency is 3.66 eV in the ab plane and 2.63 along c, with a root mean square of 3.35. On their own k-mesh, these sums have 0.21 states per eV and atom at the Fermi level.", "The resistivity times λ is 29.7 × 10⁻¹⁶ Ω m² in the ab plane and 47.3 along c, with a harmonic mean of 33.9."]}, "run_times": {"this_property": ["r²SCAN single point with band energies, 2 runs (7 atoms, 338 k-points): 13 s (bands at 50 k-points) and 20 s (bands at 144 k-points) on 4 vCPUs (Intel Xeon).", "r²SCAN single point with band energies (7 atoms, 338 k-points, bands at 320 k-points): 10 s on 16 vCPUs (Intel Xeon).", "BoltzTraP2, band interpolation and Boltzmann transport, 2 runs (7 atoms, 5 bands): 10 s (50 irreducible k-points) and 12 s (144 irreducible k-points) on 4 vCPUs (AMD EPYC).", "Together these used 6.3 vCPU-minutes."]}}